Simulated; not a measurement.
{"formula": "Ag3TeSe", "space_group": "R32", "property": "optical response and colour of a metal", "method": {"name": "r²SCAN", "program": "dft", "known_error": "In our tests on 21 metals, its reflectance near 633 nm missed the measured one by 4 percentage points in the median, but by 19 to 28 in copper, TiN and AuAl₂, and in an earlier test by 38 in VN."}, "notes": ["The spectrum is that of independent particles, without local fields or spin–orbit coupling. The free electrons' damping isn't calculated, but taken as 0.1 eV. The transitions between bands are smeared by 0.1 eV, and their lifetimes, which would smooth peaks and dips, are left out.", "r²SCAN puts the filled d bands of Ag too high, so any transitions from them begin too low, in a true metal by some tenths of an eV.", "The remaining notes are on the crystal's structure and ground state.", "r²SCAN puts Cu's and Ag's filled d levels too high, so such a compound's gap is typically 0.6 to 1.1 eV too narrow, and can close."], "caution": "Some of these results are doubtful; see the notes after them.", "values": {"unscreened_plasma_energy_of_free_electrons_eV": null, "polarisation_of_plasmon_and_onset": "none, as they are those of the mean ε", "lowest_plasmon_eV": null, "interband_onset_eV": null, "reflectance_percent": {"450 nm": 28, "550 nm": 34, "633 nm": 40, "650 nm": 41}, "permittivity_at_633_nm": {"ε1": 3.7, "ε2": 3.6}, "dip_in_reflectance": {"wavelength_nm": 490, "reflectance_percent": 27}, "interband_ε2": {"0.5 eV": 45, "0.75 eV": 30, "1 eV": 23, "1.25 eV": 17, "1.5 eV": 8.0, "2 eV": 3.6, "3 eV": 6.3, "5 eV": 7.4}, "colour_CIELAB": {"L*": 65, "a*": 5, "b*": 9, "C*": 11}, "sunlight_absorbed_by_an_opaque_piece_percent": 61, "daylight_through_a_10_nm_film_percent": 57, "width_of_hyperbolic_range_eV": 0.69, "absorption_of_a_small_sphere_in_water_um2_per_um3": {"400 to 700 nm": 15, "700 to 1350 nm": 4.9}, "mean_interband_ε2_from_800_to_2500_nm": 24}, "structure": {"cell": {"a": 7.205, "c": 15.754}, "sites": [["Ag", "18f", 0.0256, 0.2572, 0.2467], ["Te", "6c", 0, 0, 0.0998], ["Se", "6c", 0, 0, 0.3782]], "relaxed_in": "r²SCAN", "starting_structure": "a calculated one from the Alexandria database"}, "ground_state": {"method": "r²SCAN", "program": "dft", "energy_above_hull_meV_per_atom": 40, "magnetic_order": "none"}, "notes_on_the_results": {"notes": ["A reflectance is a flat surface's at normal incidence, and the colour is that of its mirror reflection in daylight. They and ε are means over polarisations. The film is free-standing, and the sunlight is AM1.5G. The sphere is far smaller than the wavelength, and a value for a range is a mean over photon energy. The dip is the lowest clear local minimum from 390 to 750 nm, and its place is only rough.", "The crystal is so anisotropic that the film is calculated from the whole tensor of ε, and not from its mean. The film's value is the daylight that passes through flat grains which are much wider than the wavelength, averaged over all their orientations, for unpolarised light that falls face on. A single crystal 10 nm thick would pass 49 to 63%, depending on its orientation. A film whose grains are far smaller than its thickness would pass 58%, by Bruggeman's effective medium. We haven't tested either model of the grains against a measured film, and grains of a size between them can give a value outside both.", "In this method it is a semimetal, whose few free carriers depend on how the Fermi level is smeared. Their plasma energy comes out about 0.6 eV (0.4 across c and 0.8 along c), which is too rough to count as a value, and the plasmon gets none either.", "Up to 8 eV, the mean ε₂ of the transitions between bands has local peaks of 48 at 0.6 eV and 11 at 4.3 eV. It is already over 1 at 0.3 eV, the lowest energy that is looked at, so no onset is given.", "At 633 nm, by axis, ε is 8.6 + 3.3i across c and −6.0 + 4.2i along c. Depending on the polarisation, it reflects 26% across c and 68% along c, a contrast of 41 points by the unrounded values.", "Between 0.5 and 5 eV, a small sphere of it in water absorbs with its most prominent peak at 2.19 eV, where its cross-section for each volume is 25 μm² per μm³ and ε is −2.8 + 3.4i for the polarisation that absorbs most. By 5 eV that cross-section has risen further, to 49. The sphere's plasmon needs ε₁ near −3.5 and a small ε₂.", "From 1.41 eV to 2.10 eV the crystal is hyperbolic: ε₁ is negative for one polarisation and positive for another, and in both larger in size than ε₂. The loss matters least at 1.80 eV, where ε is 8.1 + 3.4i across c and −10 + 5.2i along c. Its lower end is set by the negative ε₁, and just beyond it ε is −24 + 25i along c. Its upper end is set by the negative ε₁, and just beyond it ε is −3.8 + 3.8i along c."]}, "run_times": {"this_property": ["r²SCAN single point with independent-particle optics (10 atoms, 7×7×7 k-mesh, 157 bands, k·p interpolation between the k-points): 2.2 min on 4 vCPUs (AMD EPYC)."]}}